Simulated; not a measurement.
{"formula": "Cs2KMnF6", "space_group": "I4/mmm", "property": "relaxed structure and ground state", "method": {"name": "r²SCAN+D3", "program": "dft", "in_general": "The crystal is relaxed with density functional theory in a plane-wave PAW code, using r²SCAN+D3, with spin. That is r²SCAN, a meta-GGA functional, with the D3(BJ) correction for dispersion forces. DFT starts from a learned potential's guess (PET-MAD or PET-OMat) where that lies near the starting structure, and from the starting structure too where the guess goes far. A few collinear magnetic orders are tried wherever a moment survives, and the relaxation keeps the starting symmetry unless such an order lowers it. All this is at 0 K, for perfectly ordered crystals, without zero-point energy, spin–orbit coupling or a Hubbard U. D3 adds an attraction between pairs of atoms, whose strength goes by their elements and their numbers of neighbours. It is used with Becke–Johnson damping and without its three-body term. D4 has one, but its pair terms differ too, since they depend on charges and have other fitted numbers. In the binding between layers, chains or molecules, that difference outweighed the triples in about half of 38 crystals that we compared. For some elements the pairs' strength can change abruptly with the number of neighbours, which put steps of up to 75 meV per atom in the energies of their measured crystals as we scaled the cells. Such steps turned up with Cr, Mn, Fe, Co, Ni, Ge, Mo, Tc, Ru, Pd, In, Sn, W, Re, Tl and Pb, though seldom with some of them."}, "notes": ["The dispersion term of r²SCAN+D3 can change abruptly with an atom's number of neighbours. As we scaled measured crystals' cells, this put steps of up to 75 meV per atom in the energies of some with Mn. We didn't check this crystal or its elements' references for such a step. One could make its cell and energy wrong."], "caution": "Some of these results are doubtful; see the notes after them.", "values": {"volume_Å3_per_atom": 18.19, "density_g_per_cm3": 4.32, "formation_energy_eV_per_atom": -3.075, "band_gap_eV": 1.18, "least_direct_gap_eV": 1.2, "magnetic_order": "ferromagnetic", "net_spin_moment_μB_per_formula_unit": 4.0, "largest_atomic_spin_moment_μB": 3.26}, "structure": {"cell": {"a": 6.258, "c": 9.291}, "sites": [["Cs", "4d", 0, 0.5, 0.25], ["K", "2a", 0, 0, 0], ["Mn", "2b", 0, 0, 0.5], ["F", "4e", 0, 0, 0.2739], ["F", "8h", 0.289, 0.289, 0]], "relaxed_in": "r²SCAN+D3", "starting_structure": "a calculated one from the Materials Project", "before_relaxation": {"space_group": "Fm-3m", "cell": {"a": 9.218}, "sites": [["Cs", "8c", 0.25, 0.25, 0.25], ["K", "4a", 0, 0, 0], ["Mn", "4b", 0.5, 0.5, 0.5], ["F", "24e", 0.2842, 0, 0]]}}, "notes_on_the_results": {"notes": ["Relaxed Cs₂KMnF₆: space group I4/mmm, 10 atoms in the primitive cell, 18.19 Å³ per atom, 4.32 g/cm³", "The crystal began in space group Fm-3m with 10 atoms in the primitive cell, and lost some of that symmetry.", "Neighbours: Cs has 12 F (4 at 3.14 and 8 at 3.23 Å) [CsF₁₂ cuboctahedron]. K has 6 F (2 at 2.54 and 4 at 2.56 Å) [KF₆ octahedron]. Mn has 6 F (4 at 1.87 and 2 at 2.10 Å) [MnF₆ octahedron, uneven bonds]. F1 has 1 Mn at 2.10 Å, 1 K at 2.54 Å and 4 Cs at 3.14 Å. F2 has 1 Mn at 1.87 Å, 1 K at 2.56 Å and 4 Cs at 3.23 Å. The shortest Cs–K distance is 3.90 Å and Cs–Mn 3.90 Å.", "Formation energy: −3.075 eV per atom, from bcc Cs (space group Im-3m), bcc K (space group Im-3m), antiferromagnetic δ-Mn (space group Im-3m, not its usual form) and F₂ molecules.", "Magnetism: undecided, since the lowest states are too close to rank with confidence. One has opposed spins and no net moment, and the results here are for another, which is ferromagnetic, with a net moment of 4.00 μB per formula unit (μ₀M = 0.256 T). The moments within atomic spheres, whose radii are about 0.4 of each atom's shortest bond and so grow with it, are Mn 3.26, F1 0.07 μB.", "This is the lowest state found from seven collinear starts. On the structure to which parallel spins first relaxed, rougher runs with fewer k-points give the states these energies in meV per Mn, by the share of Mn–Mn pairs that are opposed: 2/3 at 6.35 Å, −35; parallel, 0; half at 6.35 Å, +15.7. With each relaxed and with the full k-points, the best other state lies within 0.1 meV per Mn of it. In the list, the states at 0 and +15.7 are metals.", "Parallel spins gain 291 meV per Mn on leaving the crystal's symmetry, under which the electrons share a degenerate level's orbitals equally. That comes from filling some of those orbitals rather than others, together with the distortion, and mostly from the filling if the atoms hardly move.", "The list is from before parallel spins gained 291 meV per Mn, so its differences hold much of that gain, and aren't couplings of the spins.", "Band gap (r²SCAN+D3): 1.18 eV, indirect, from the zone-boundary point k = (0.5, 0, 0.5) to the zone-boundary point k = (0.5, 0.5, 0). Both edges belong to the majority spin. The least direct gap within one spin is 1.20 eV, at the zone-boundary point k = (0.5, 0.5, 0.5). Here k is in the reciprocal axes of the conventional cell."]}, "run_times": {"this_calculation": ["The learned potential PET-OMat, first guess at the structure, which DFT may not use (10 atoms): 10 s on 4 vCPUs (Intel Xeon).", "r²SCAN+D3 single point, 14 runs (spin-polarised): from 4 s (10 atoms, 4×4×4 k-mesh) to 10 s (20 atoms, 64 k-points, light settings) on 4 vCPUs, summing to 94 s.", "r²SCAN+D3 single point, 2 runs (20 atoms, 100 k-points, spin-polarised): 6 to 11 s each on 16 vCPUs (AMD EPYC).", "r²SCAN+D3 relaxation, 3 runs (spin-polarised): from 7 s (10 atoms, 5×5×5 k-mesh, 8 steps) to 21 s (20 atoms, 64 k-points, 9 steps) on 16 vCPUs, summing to 36 s.", "r²SCAN+D3 single point with band energies, 2 runs (10 atoms, 200 k-points, spin-polarised): 7 s (bands at 40 k-points) and 8 s (bands at 61 k-points) on 16 vCPUs (AMD EPYC).", "s-dftd3, D3 dispersion energies at several volumes (20 atoms): 1 s on 4 vCPUs (AMD EPYC).", "Together these used 25 vCPU-minutes."]}}